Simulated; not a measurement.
{"formula": "SrVF6", "space_group": "P-1", "property": "surface energy and band edges", "of": {"face": "(0 1 -1)", "termination": "F, with F at 0.23 Å and F at 1.12 Å beneath it as cut"}, "method": {"name": "r²SCAN+U (U = 1 eV on V) on a slab", "program": "dft"}, "notes": ["The cut breaks 14.3 Sr–F (2.65 to 2.69 Å) bonds per nm², for the two new faces together.", "In the slab, the orbitals that have a U started from the crystal's own filling. The free atoms were slightly shaken. The outer ions' other fillings weren't searched, and one may lie lower.", "The slab is bare and stoichiometric. A learned potential (PET-OMat) chose its cut and starting positions, from which r²SCAN+U relaxed it.", "The remaining notes are on the crystal's structure and ground state.", "In our tests on five chlorides and bromides, the gap in r²SCAN with a U was up to 1.5 eV too narrow. We have tested no fluoride, whose gap may be several eV too narrow.", "r²SCAN+U can choose the wrong magnetic order, or give one to a crystal that really has none.", "A U can give moments to a compound with one d electron that really has none, as it does the metal SrVO₃, and VO₂, whose ions really pair.", "With a U, an order of the d orbitals can distort a crystal far more than it really does."], "caution": "Some of these results are doubtful; see the notes after them.", "structure": {"cell": {"a": 4.626, "b": 4.646, "c": 4.819, "alpha": 98.12, "beta": 98.09, "gamma": 98.47}, "sites": [["Sr", "1a", 0, 0, 0], ["V", "1h", 0.5, 0.5, 0.5], ["F", "2i", 0.1886, 0.2582, 0.5767], ["F", "2i", 0.2504, 0.5717, 0.1878], ["F", "2i", 0.4251, 0.8165, 0.747]], "relaxed_in": "r²SCAN+U (U = 1 eV on V)", "starting_structure": "a calculated one, made by putting other elements into a structure from the Materials Project or the Crystallography Open Database and relaxing it with the learned potential PET-OMat", "slab": {"atoms": 24, "thickness_A": 10.7, "surface_cell": {"a": 4.63, "b": 6.2, "gamma": 102.7}}}, "values": {"surface_energy_J_per_m2": null, "ionisation_energy_eV": null, "electron_affinity_eV": null}, "ground_state": {"method": "r²SCAN+U", "program": "dft", "energy_above_hull_meV_per_atom": 0, "magnetic_order": "ferromagnetic", "kind_of_order_is_decided_in_this_method": false}, "notes_on_the_results": {"notes": ["The slab, or the cell that it's set against, may not have kept the crystal's state of spins and orbitals. So its figures are unreliable, and none is given as a value.", "The remaining notes are on the crystal's structure and ground state.", "The crystal's relaxation moved far from the starting structure.", "The crystal's relaxation began in space group R-3 with 8 atoms in the primitive cell, and didn't keep that symmetry.", "The magnetic order is undecided, since the lowest states are too close to rank with confidence.", "The gap depends on the order: in r²SCAN+U and on the same k-points, another state, with opposed spins and no net moment, has a gap that is 0.11 eV wider."], "on_the_method": {"known_error": "None applies, since it gives no value."}}, "run_times": {"this_property": ["The learned potential PET-OMat, first guess at the structure, which DFT may not use (8 atoms): 10 s on 4 vCPUs (Intel Xeon).", "The learned potential PET-OMat, screening and relaxations of candidate slabs, 3 runs (at most 96 atoms): from 63 s (1 face) to 5.5 min (19 faces) on 16 vCPUs, summing to 7.7 min.", "r²SCAN+U relaxation in a fixed cell, 9 runs (spin-polarised): from 7 s (8 atoms, 140 k-points, 5 steps) to 89 s (40 atoms, 20 k-points, cell with vacuum, 8 steps) on 16 vCPUs, summing to 6.7 min.", "r²SCAN+U single point, 4 runs (spin-polarised): from 17 s (8 atoms, 140 k-points) to 48 s (24 atoms, 6 k-points, cell with vacuum) on 4 vCPUs (Intel Xeon), summing to 1.7 min.", "r²SCAN+U single point, 7 runs (spin-polarised): from 13 s (24 atoms, 12 k-points, cell with vacuum) to 85 s (40 atoms, 30 k-points, cell with vacuum) on 16 vCPUs, summing to 3.9 min.", "r²SCAN+U single point with band energies, 2 runs (40 atoms, bands at 29 k-points, spin-polarised, cell with vacuum): 93 s (20 k-points) and 3.3 min (30 k-points) on 16 vCPUs (Intel Xeon).", "r²SCAN+U single point with band energies (8 atoms, 75 k-points, bands at 1 k-point, spin-polarised): 9 s on 4 vCPUs (Intel Xeon).", "HSE06 single point with band energies (8 atoms, 75 k-points, bands at 5 k-points, spin-polarised): 22 s on 16 vCPUs (Intel Xeon).", "HSE06 single point, 2 runs (24 atoms, spin-polarised, cell with vacuum): 7.0 min (6 k-points) and 16 min (12 k-points) on 16 vCPUs.", "Together these used 13 vCPU-hours.", "These runs were for 3 cuts of its faces together."]}}